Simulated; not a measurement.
{"formula": "CsNiP", "space_group": "P-1", "property": "relaxed structure and formation energy", "method": {"name": "r²SCAN+rVV10", "program": "dft", "known_error": "On layered crystals in our tests, it missed measured formation enthalpies by 0.08 eV per atom and volumes by 1.9% on average. Its competing phases and elements may have used any of our builds. Put on one zero, their energies agreed within 0.13 meV per atom in nine of ten, but about one magnetic run in fifty ended in another state."}, "notes": ["A learned potential took the relaxation's first steps, and DFT finished it. No distortion of lower symmetry was looked for, except any that an order of spins or orbitals brings, so the crystal may be unstable against one.", "The hull is built from a list of measured and predicted phases of these elements, in the same method. Most of those were relaxed by a learned potential and then loosely by DFT, which in a few left the potential's cell as it was.", "In our tests the cohesive energies of 22 transition metals missed by 0.4 eV per atom on average, and a compound carries its elements' errors in proportion.", "The states at the Fermi level are averaged over about 0.1 eV.", "The crystal's structure is within 0.1 Å of space group C2/m.", "The formation energy is relative to bcc Cs, ferromagnetic fcc Ni and black P (measured enthalpies usually start from red P or else from white P, which lies higher)."], "caution": "Some of these results are doubtful; see the notes after them.", "structure": {"cell": {"a": 4.023, "b": 4.022, "c": 11.439, "alpha": 83.08, "beta": 96.64, "gamma": 81.02}, "sites": [["Cs", "2i", 0.1025, 0.401, 0.2249], ["Ni", "2i", 0.2066, 0.7068, 0.4999], ["P", "2i", 0.3344, 0.1647, 0.5763]], "relaxed_in": "r²SCAN+rVV10", "before_relaxation": {"source": "a calculated one from the Alexandria database", "space_group": "P-1", "cell": {"a": 4.082, "b": 4.083, "c": 11.484, "alpha": 88.75, "beta": 88.51, "gamma": 80.07}, "sites": [["Cs", "2i", 0.2278, 0.3042, 0.2271], ["Ni", "2i", 0.2061, 0.7054, 0.5], ["P", "2i", 0.3023, 0.1889, 0.5746]]}}, "values": {"formation_energy_eV_per_atom": -0.525, "energy_above_hull_meV_per_atom": 0, "cohesive_energy_eV_per_atom": 3.6, "band_gap_eV": 0.0, "states_at_fermi_level_per_eV_per_atom": 0.46, "unenhanced_sommerfeld_coefficient_mJ_per_K2_per_mol_of_atoms": 1.09, "density_g_per_cm3": 4.11, "volume_Å3_per_atom": 29.96, "magnetic_order": "ferromagnetic", "kind_of_order_is_decided_in_this_method": true, "net_moment_μB_per_formula_unit": 0.25, "dimensions_of_bonding": 2, "is_polar": false, "nearest_neighbours_Å": {"Ni–P": 2.21, "Cs–P": 3.38}, "neighbours": {"Cs": "4 P (1 at 3.38, 1 at 3.50 and 2 at 3.79 Å) and 2 Ni at 3.52 Å [CsP₄, all to one side, with angles of 67, 68, 99 and 108°; 1 more P at 3.98 Å]", "Ni": "4 P (2 at 2.21 and 2 at 2.24 Å) and 3 Ni (1 at 2.53 and 2 at 2.67 Å) [NiP₄, with angles of 73, 106, 110 and 130°]", "P": "4 Ni (2 at 2.21 and 2 at 2.24 Å) and 4 Cs (1 at 3.38, 1 at 3.50 and 2 at 3.79 Å)"}, "lowest_mixture_of_other_formulas": [{"formula": "Cs2NiP2", "space_group": "Cmcm", "share_of_atoms": 0.667, "formation_energy_eV_per_atom": -0.608, "structure_is_by_analogy": true}, {"formula": "Ni3P", "space_group": "I-4", "share_of_atoms": 0.267, "formation_energy_eV_per_atom": -0.449, "structure_is_from": "the Materials Project"}, {"formula": "Cs", "share_of_atoms": 0.067}], "energy_above_that_mixture_meV_per_atom": 0}, "notes_on_the_results": {"notes": ["The crystal's relaxation moved far from the starting structure.", "Through its 4 P, Ni shares edges with 4 Ni, and corners with 4 Ni (Ni–P–Ni 130°). That count leaves out Cs.", "The strongest bonds, judged by their lengths, form layers, and the shortest contact between those is Cs–Cs at 5.06 Å.", "Another structure of this formula, one from Alexandria in space group P-1, lies 3 meV per atom above the crystal, which counts as a tie, and its volume is about 2% larger.", "DFT often gives a metal weak moments that the real one lacks, so this one's may not be real."]}, "run_times": {"relaxation_and_ground_state": ["The learned potential PET-OMat, first guess at the structure, which DFT may not use (6 atoms): 13 s on 4 vCPUs (Intel Xeon).", "r²SCAN+rVV10 single point, 2 runs (6 atoms): 16 s (196 k-points, light settings) and 25 s (50 k-points, spin-polarised) on 4 vCPUs (Intel Xeon).", "r²SCAN+rVV10 single point, 10 runs (spin-polarised, light settings): from 4 s (6 atoms, 196 k-points) to 67 s (12 atoms, 112 k-points) on 16 vCPUs, summing to 4.1 min.", "r²SCAN+rVV10 relaxation, 7 runs (6 atoms): from 19 s (243 k-points, 6 steps) to 4.8 min (528 k-points, 22 steps) on 16 vCPUs, summing to 11 min.", "r²SCAN+rVV10 single point with band energies (6 atoms, 528 k-points, bands at 658 k-points, spin-polarised): 21 s on 16 vCPUs (AMD EPYC).", "Together these used 4.2 vCPU-hours."]}}